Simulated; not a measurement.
{"material": "amorphous SiO₂/largely crystalline HfO₂ with an oxide layer of 50% Ce and 50% Gd", "family": "dipole layers between amorphous silica and largely crystalline hafnia", "design": {"dopant": "Ce", "codopant": "Gd", "share": 50}, "added_cations_1e14_per_cm2": {"Ce": 3.63, "Gd": 3.63}, "method": "Learned potentials made this structure. NEP89 quenched the two films, and PET-MAD relaxed them, and then, with every mass set to 25 u, melted the middle of the stack at 5000 K, held it at 3200 K for 4.5 ps, cooled it to 1400 K in 9 ps and then to 100 K, and relaxed it. r²SCAN in VASP at 420 eV (PAW, Γ point, dipole correction) then relaxed it for up to 12 steps, towards 0.12 eV/Å. Atoms tagged 0 stayed where the potentials put them, and those tagged 2 moved as one body. A threshold shift is the vacuum step of a blank, which is the same stack with a layer of HfO₂, less this stack's. The learned potential is poor for open 4f shells, so it melted Y in place of Gd, and only the DFT relaxation tells the two apart. There Gd is trivalent, with its 4f electrons held in the core, so their levels are left out of the gap. Our DFT code has no PAW file of Eu, Gd or Yb with 4f in the core, so VASP calculated these cells. The undoped ones are our DFT code's.", "check_against_measurements": "This method missed its check: for six elements, differences between mean shifts were 0.32 V off, where 0.25 was allowed and predicting no change gives 0.44. That supports a large change's direction, and not its size. The other quantities are unchecked. No measured shift was compared for Ce. Measured with Gd alone, in other stacks: about −0.35 V from a cap of unknown dose, though +0.11 V without the gate's silicon overlayer (Caraveo-Frescas et al., Applied Physics Letters, 2012).", "limits": "There is no silicon channel, gate metal or fixed charge, and the layer was put at the interface by hand. The potentials have no explicit long-range electrostatics. PET-MAD's energies favour large dipoles more than r²SCAN's do, so it probably exaggerates differences between layers. The slab's free faces can set its gap. The melt's height is fixed by an assumed volume for each oxide, which the added thickness mostly repeats.", "note": "This is one small glass. Its step scatters from glass to glass by 0.6 to 1.2 V, depending on the layer, so only the mean of many is a prediction. A state's shares are of its weight inside VASP's PAW spheres, and another division would give other shares.", "zero_of_the_shifts": "The blank only adds HfO₂ to HfO₂, which should shift nothing, yet its vacuum step lies 0.26 ± 0.05 V from that of the stack with no layer, for an unknown cause. So the zero of these shifts is unsure by about that much, and those from the blank were mostly more negative than the measured ones.", "threshold_shift_of_all_cells_V": {"mean": -0.372, "standard_error": 0.061, "cells": 125, "mean_from_the_stack_with_no_layer": -0.116}, "r2SCAN": {"vacuum_step_hafnia_less_silica_eV": 1.091, "slab_gap_eV": 0.733, "highest_filled_state_shares": {"O": 0.95, "Si": 0.0, "Hf": 0.05, "Gd": 0.0, "Ce": 0.0}, "lowest_empty_state_shares": {"O": 0.01, "Si": 0.0, "Hf": 0.0, "Gd": 0.0, "Ce": 0.98}, "threshold_shift_V": -2.117, "largest_force_left_eV_per_angstrom": 0.239, "dopants": {"Ce": {"effective_coordination_number": 4.74, "oxygen_bond_angstrom": 2.191, "share_of_its_oxygens_on_Si": 0.06, "share_of_its_oxygens_on_Hf": 0.75}, "Gd": {"effective_coordination_number": 6.19, "oxygen_bond_angstrom": 2.344, "share_of_its_oxygens_on_Si": 0.18, "share_of_its_oxygens_on_Hf": 0.73}}, "Si_O_Si_bridges": 46, "oxygens_on_one_Si": 4, "O_O_bonds": 0}, "structure_from_the_learned_potentials": {"cell_angstrom": [10.5, 10.5, 29.0], "elements": "O Si O Si O O O O O O Si O Si O O O O Si O Si O O O Si O O Si O O O O Si Si Si O O Si O Si O O O O O O O Si Si Si O Si O Si Si O Si O O O O Si O Si Si O O O O O O Si O O Hf O O O O O O O Hf O O Hf O O Hf Hf Hf Hf O O O O O Hf O O O O O Hf O Hf Hf Hf O Hf O Hf Hf O O O Hf O Hf Hf O O O O Hf O O O O O O Hf O O Hf O O Hf O O Hf Hf O O O O Gd Ce O Ce O O O O O O O O Gd Gd Ce O Gd O Ce O O", "tags": "1000110001011011010110111001100111110001110011100010011110000100000001001121121222111222111222112121122121211221121121122122122221122211211222111111111111111111111111", "positions_angstrom": [[0.903, 3.203, 10.113], [8.499, 0.38, 6.304], [6.005, 5.307, 7.896], [9.253, 5.872, 6.839], [7.09, 2.216, 11.943], [6.855, 3.768, 9.902], [2.183, 1.842, 8.084], [8.112, 10.235, 7.747], [0.698, 2.908, 6.164], [6.4, 9.002, 9.341], [9.8, 2.844, 7.011], [0.438, 5.904, 10.007], [0.961, 1.86, 9.201], [5.594, 0.103, 7.277], [2.471, 4.585, 11.419], [9.021, 0.441, 10.94], [1.512, 9.627, 7.753], [6.057, 8.854, 10.912], [10.091, 1.973, 8.348], [9.754, 7.017, 9.617], [4.286, 4.278, 9.457], [7.318, 10.379, 5.292], [6.755, 1.023, 9.62], [3.974, 4.896, 10.918], [6.781, 10.056, 11.77], [7.854, 5.862, 6.006], [1.434, 7.113, 5.989], [0.283, 9.602, 12.358], [2.602, 8.285, 9.732], [1.994, 0.681, 5.724], [9.397, 4.352, 7.377], [1.276, 8.805, 13.436], [10.363, 9.989, 10.839], [0.855, 4.607, 10.945], [0.674, 7.539, 14.211], [6.487, 7.5, 11.699], [5.011, 2.874, 6.089], [5.503, 6.865, 5.788], [4.252, 7.87, 5.796], [8.544, 6.565, 10.567], [2.429, 8.192, 12.42], [0.93, 0.514, 10.127], [9.069, 6.907, 8.102], [4.816, 9.271, 5.08], [10.133, 8.581, 9.992], [4.05, 6.507, 11.007], [6.611, 3.721, 11.509], [2.5, 8.381, 8.145], [2.096, 2.129, 6.48], [8.59, 2.023, 6.281], [3.333, 7.97, 11.134], [5.71, 4.23, 5.508], [5.738, 3.947, 8.772], [7.759, 6.477, 11.948], [7.424, 4.903, 12.223], [7.48, 0.873, 11.077], [0.163, 4.533, 12.384], [1.685, 7.072, 7.609], [0.053, 6.23, 5.871], [9.991, 10.393, 5.998], [1.025, 9.971, 6.223], [5.043, 4.044, 11.833], [6.66, 10.376, 8.459], [6.28, 5.552, 6.295], [3.852, 8.416, 7.263], [5.303, 1.534, 5.207], [3.381, 3.003, 6.055], [5.571, 2.79, 7.633], [1.128, 8.597, 5.394], [3.8, 4.525, 14.258], [5.718, 0.02, 5.654], [2.946, 6.941, 5.304], [3.434, 1.601, 14.101], [9.834, 5.542, 19.662], [6.398, 9.152, 22.1], [4.472, 5.045, 17.612], [3.068, 3.593, 19.332], [6.396, 3.906, 22.101], [7.32, 5.524, 17.451], [8.148, 3.58, 23.912], [8.148, 8.831, 23.913], [4.646, 5.02, 22.395], [1.35, 4.761, 15.053], [2.902, 9.746, 17.044], [7.885, 3.558, 16.978], [9.897, 9.154, 22.096], [1.154, 1.137, 23.86], [8.146, 10.268, 22.386], [0.648, 3.658, 16.889], [10.173, 9.26, 19.425], [2.647, 0.925, 15.807], [9.9, 1.179, 21.905], [4.648, 1.137, 23.859], [2.894, 3.907, 22.102], [2.802, 3.147, 16.504], [8.114, 1.611, 16.971], [4.648, 10.267, 22.387], [4.674, 9.936, 20.285], [1.145, 3.577, 23.92], [3.292, 7.291, 15.896], [6.792, 7.263, 19.265], [6.397, 6.43, 21.91], [2.896, 7.683, 23.491], [1.536, 8.137, 19.018], [2.896, 2.43, 23.487], [4.749, 8.598, 16.58], [9.897, 2.433, 23.488], [4.604, 1.392, 16.579], [4.364, 2.914, 17.979], [1.143, 8.83, 23.914], [1.147, 5.018, 22.394], [3.256, 5.307, 16.067], [9.518, 7.39, 19.071], [2.9, 1.184, 21.899], [9.63, 4.27, 18.167], [1.934, 2.11, 19.892], [4.643, 3.578, 23.915], [6.357, 5.275, 19.292], [3.01, 9.586, 19.132], [9.9, 3.902, 22.101], [8.14, 1.14, 23.857], [3.306, 1.17, 18.85], [1.153, 6.39, 23.863], [1.146, 10.27, 22.386], [1.113, 5.047, 20.294], [2.902, 6.433, 21.907], [2.896, 9.158, 22.105], [9.897, 6.429, 21.91], [8.149, 6.389, 23.865], [1.685, 5.536, 17.44], [6.395, 9.118, 19.635], [6.395, 1.18, 21.901], [4.648, 8.827, 23.913], [6.398, 7.681, 23.492], [6.374, 9.371, 17.673], [8.253, 9.811, 20.097], [9.897, 7.686, 23.489], [4.708, 5.29, 20.321], [4.182, 8.013, 18.547], [6.395, 2.432, 23.485], [8.149, 5.019, 22.392], [4.647, 6.387, 23.869], [5.203, 9.834, 14.951], [8.07, 4.927, 20.296], [8.585, 8.967, 15.453], [9.927, 5.671, 14.345], [5.868, 1.62, 14.861], [1.246, 10.442, 20.175], [7.049, 8.909, 14.141], [10.217, 9.618, 17.505], [6.249, 7.532, 15.663], [7.661, 0.552, 14.278], [4.509, 9.07, 11.217], [1.669, 9.811, 14.664], [6.28, 3.318, 18.511], [6.458, 3.428, 15.532], [9.433, 3.865, 15.657], [2.915, 6.008, 19.38], [1.161, 7.942, 16.547], [2.264, 3.394, 13.704], [0.764, 2.258, 18.369], [9.422, 0.518, 15.839], [8.44, 7.016, 13.272], [8.042, 7.518, 17.166], [9.778, 6.715, 16.316], [0.842, 1.838, 15.57]]}, "structure_after_r2SCAN": {"cell_angstrom": [10.5, 10.5, 29.0], "elements": "O Si O Si O O O O O O Si O Si O O O O Si O Si O O O Si O O Si O O O O Si Si Si O O Si O Si O O O O O O O Si Si Si O Si O Si Si O Si O O O O Si O Si Si O O O O O O Si O O Hf O O O O O O O Hf O O Hf O O Hf Hf Hf Hf O O O O O Hf O O O O O Hf O Hf Hf Hf O Hf O Hf Hf O O O Hf O Hf Hf O O O O Hf O O O O O O Hf O O Hf O O Hf O O Hf Hf O O O O Gd Ce O Ce O O O O O O O O Gd Gd Ce O Gd O Ce O O", "tags": "1000110001011011010110111001100111110001110011100010011110000100000001001121121222111222111222112121122121211221121121122122122221122211211222111111111111111111111111", "positions_angstrom": [[0.912, 3.202, 10.093], [8.499, 0.38, 6.304], [6.005, 5.307, 7.896], [9.253, 5.872, 6.839], [7.099, 2.202, 11.931], [6.856, 3.761, 9.894], [2.183, 1.842, 8.084], [8.112, 10.235, 7.747], [0.698, 2.908, 6.164], [6.41, 8.982, 9.301], [9.8, 2.844, 7.011], [0.472, 5.906, 9.979], [0.962, 1.855, 9.205], [5.594, 0.103, 7.277], [2.473, 4.569, 11.405], [9.04, 0.435, 10.945], [1.512, 9.627, 7.753], [6.075, 8.822, 10.875], [10.091, 1.973, 8.348], [9.771, 7.006, 9.617], [4.28, 4.27, 9.439], [7.318, 10.379, 5.292], [6.767, 1.011, 9.623], [3.972, 4.878, 10.911], [6.795, 10.017, 11.733], [7.854, 5.862, 6.006], [1.434, 7.113, 5.989], [0.333, 9.6, 12.345], [2.602, 8.275, 9.724], [1.994, 0.681, 5.724], [9.397, 4.352, 7.377], [1.324, 8.8, 13.436], [10.376, 9.978, 10.843], [0.863, 4.602, 10.93], [0.707, 7.524, 14.176], [6.498, 7.456, 11.628], [5.011, 2.874, 6.089], [5.503, 6.865, 5.788], [4.252, 7.87, 5.796], [8.575, 6.512, 10.555], [2.467, 8.18, 12.41], [0.939, 0.506, 10.119], [9.069, 6.907, 8.102], [4.816, 9.271, 5.08], [10.127, 8.575, 9.987], [4.055, 6.488, 10.979], [6.611, 3.7, 11.506], [2.5, 8.381, 8.145], [2.096, 2.129, 6.48], [8.59, 2.023, 6.281], [3.352, 7.954, 11.121], [5.71, 4.23, 5.508], [5.738, 3.947, 8.772], [7.769, 6.454, 11.926], [7.422, 4.887, 12.206], [7.494, 0.85, 11.09], [0.137, 4.522, 12.34], [1.685, 7.072, 7.609], [0.053, 6.23, 5.871], [9.991, 10.393, 5.998], [1.025, 9.971, 6.223], [5.038, 4.007, 11.805], [6.66, 10.376, 8.459], [6.28, 5.552, 6.295], [3.852, 8.416, 7.263], [5.303, 1.534, 5.207], [3.381, 3.003, 6.055], [5.571, 2.79, 7.633], [1.128, 8.597, 5.394], [3.845, 4.538, 14.192], [5.718, 0.02, 5.654], [2.946, 6.941, 5.304], [3.547, 1.633, 14.099], [9.853, 5.54, 19.598], [6.423, 9.123, 21.988], [4.532, 5.032, 17.545], [2.994, 3.607, 19.216], [6.421, 3.876, 21.989], [7.371, 5.519, 17.379], [8.174, 3.55, 23.8], [8.173, 8.801, 23.801], [4.671, 4.99, 22.283], [1.418, 4.739, 14.992], [3.007, 9.762, 17.003], [7.942, 3.605, 16.938], [9.922, 9.124, 21.985], [1.18, 1.108, 23.748], [8.172, 10.239, 22.275], [0.736, 3.654, 16.863], [10.205, 9.25, 19.388], [2.78, 0.945, 15.796], [9.925, 1.149, 21.794], [4.674, 1.108, 23.747], [2.919, 3.877, 21.99], [2.885, 3.154, 16.471], [7.859, 1.605, 16.606], [4.673, 10.238, 22.276], [4.709, 9.959, 20.199], [1.17, 3.548, 23.808], [3.381, 7.281, 15.883], [6.857, 7.244, 19.186], [6.422, 6.4, 21.798], [2.922, 7.654, 23.38], [1.594, 8.149, 18.949], [2.921, 2.401, 23.375], [4.816, 8.605, 16.556], [9.922, 2.403, 23.376], [4.69, 1.455, 16.598], [4.4, 2.939, 17.987], [1.168, 8.801, 23.802], [1.172, 4.988, 22.282], [3.327, 5.302, 16.005], [9.591, 7.389, 18.991], [2.924, 1.154, 21.788], [9.688, 4.252, 18.101], [1.936, 2.104, 19.832], [4.668, 3.548, 23.804], [6.399, 5.284, 19.225], [3.053, 9.611, 19.078], [9.925, 3.873, 21.989], [8.165, 1.111, 23.745], [3.32, 1.183, 18.803], [1.178, 6.36, 23.752], [1.171, 10.24, 22.274], [1.118, 5.024, 20.203], [2.927, 6.404, 21.795], [2.92, 9.128, 21.993], [9.922, 6.4, 21.798], [8.174, 6.36, 23.753], [1.747, 5.553, 17.344], [6.413, 9.081, 19.598], [6.42, 1.15, 21.789], [4.673, 8.797, 23.801], [6.423, 7.652, 23.38], [6.454, 9.358, 17.637], [8.278, 9.761, 20.002], [9.922, 7.656, 23.377], [4.744, 5.162, 20.218], [4.269, 8.049, 18.512], [6.42, 2.402, 23.373], [8.174, 4.99, 22.28], [4.672, 6.357, 23.757], [5.306, 9.882, 14.976], [8.102, 4.909, 20.2], [8.687, 8.954, 15.408], [9.937, 5.635, 14.333], [6.134, 1.634, 15.009], [1.273, 10.442, 20.084], [7.114, 8.91, 14.102], [10.221, 9.649, 17.481], [6.31, 7.553, 15.637], [7.815, 0.491, 14.101], [4.528, 9.054, 11.162], [1.753, 9.822, 14.625], [6.354, 3.322, 18.413], [6.65, 3.589, 15.367], [9.545, 3.742, 15.644], [2.953, 6.014, 19.335], [1.198, 7.895, 16.55], [2.32, 3.339, 13.692], [0.779, 2.198, 18.271], [9.499, 0.536, 15.755], [8.443, 7.015, 13.242], [8.091, 7.547, 17.137], [9.828, 6.651, 16.299], [0.987, 1.851, 15.476]]}, "run_times": ["melt and quench of 2 cells with the learned potential PET-MAD, 64 runs (166 atoms): 2,301 to 6,951 s each on 4 vCPUs (AMD EPYC, Intel Xeon).", "r²SCAN relaxation in VASP, 128 runs (166 atoms): 1,410 to 22,341 s each on 16 vCPUs (AMD EPYC, Intel Xeon).", "HSE06 single point in VASP, 4 runs (166 atoms): 1,555 to 2,785 s each on 16 vCPUs (AMD EPYC, Intel Xeon)."]}